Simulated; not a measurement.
{"formula": "CaMn8O16", "space_group": "Pc", "property": "magnetic ground state among collinear orders", "method": {"name": "r²SCAN+U (U = 1.7 eV on Mn)", "program": "dft", "known_error": "On oxides and halides with a U in our tests, it told rightly whether a magnet has a net moment or is an antiferromagnet in 158 of 184, missed measured ordered moments by 0.3 μB on average, and gave an order to 10 of 11 that really have none. Its competing phases and elements may have used any of our builds. Put on one zero, their energies agreed within 0.13 meV per atom in nine of ten, but about one magnetic run in fifty ended in another state."}, "notes": ["The moments are spins alone, and a site's is that within a sphere whose radius is about 0.4 of its atom's shortest bond.", "A label such as Mn1 counts that element's sites, in the structure's order.", "In our tests on oxides, the gap in r²SCAN with a U missed measured ones by 0.5 eV on average, and was about as often too wide as too narrow."], "caution": "Some of these results are doubtful; see the notes after them.", "values": {"magnetic_order": "antiferromagnetic", "kind_of_order_is_decided_in_this_method": false, "net_moment_μB_per_formula_unit": 0.0, "site_moments_μB": {"Mn1": [3.26, -3.26], "Mn2": [2.58, -2.58], "Mn3": [3.27, -3.27], "Mn4": [2.49, -2.49], "Mn5": [2.66, -2.66], "Mn6": [2.69, -2.69], "Mn7": [2.61, -2.61], "Mn8": [2.5, -2.5], "O2": [0.05, -0.05], "O4": [0.06, -0.06], "O9": [0.09, -0.09], "O10": [0.06, -0.06], "O11": [0.03, -0.03], "O13": [0.08, -0.08], "O14": [0.05, -0.05], "O16": [0.07, -0.07]}, "list_of_orders": [{"order": "parallel spins", "energy_meV_per_magnetic_atom": 0}, {"order": "spins opposed in none of the Mn4–Mn5 pairs at 2.87 Å, all of the Mn2–Mn8 pairs at 2.89 Å, none of the Mn7–Mn8 pairs at 2.90 Å, none of the Mn4–Mn6 pairs at 2.91 Å, none of the Mn2–Mn3 pairs at 3.35 Å, none of the Mn4–Mn7 pairs at 3.38 Å, none of the Mn4–Mn8 pairs at 3.38 Å and none of the Mn3–Mn7 pairs at 3.47 Å", "energy_meV_per_magnetic_atom": 5.2}, {"order": "spins opposed in none of the Mn4–Mn5 pairs at 2.87 Å, none of the Mn2–Mn8 pairs at 2.89 Å, none of the Mn7–Mn8 pairs at 2.90 Å, all of the Mn4–Mn6 pairs at 2.91 Å, none of the Mn2–Mn3 pairs at 3.35 Å, none of the Mn4–Mn7 pairs at 3.38 Å, none of the Mn4–Mn8 pairs at 3.38 Å and none of the Mn3–Mn7 pairs at 3.47 Å", "energy_meV_per_magnetic_atom": 5.5}, {"order": "spins opposed in all of the Mn4–Mn5 pairs at 2.87 Å, none of the Mn2–Mn8 pairs at 2.89 Å, none of the Mn7–Mn8 pairs at 2.90 Å, none of the Mn4–Mn6 pairs at 2.91 Å, none of the Mn2–Mn3 pairs at 3.35 Å, none of the Mn4–Mn7 pairs at 3.38 Å, none of the Mn4–Mn8 pairs at 3.38 Å and none of the Mn3–Mn7 pairs at 3.47 Å", "energy_meV_per_magnetic_atom": 5.7}, {"order": "the ground state's order (spins opposed in none of the Mn4–Mn5 pairs at 2.87 Å, none of the Mn2–Mn8 pairs at 2.89 Å, none of the Mn7–Mn8 pairs at 2.90 Å, none of the Mn4–Mn6 pairs at 2.91 Å, all of the Mn2–Mn3 pairs at 3.35 Å, all of the Mn4–Mn7 pairs at 3.38 Å, all of the Mn4–Mn8 pairs at 3.38 Å and all of the Mn3–Mn7 pairs at 3.47 Å)", "energy_meV_per_magnetic_atom": 8.0}]}, "structure": {"cell": {"a": 9.228, "b": 5.823, "c": 13.398, "beta": 131.23}, "sites": [["Ca", "2a", -0.0317, 0.1121, -0.0245], ["Mn", "2a", 0.1022, 0.3758, 0.7675], ["Mn", "2a", 0.0991, 0.1241, 0.2711], ["Mn", "2a", 0.3865, 0.3808, 0.5705], ["Mn", "2a", 0.3963, 0.1183, 0.0779], ["Mn", "2a", 0.4469, 0.1193, 0.785], ["Mn", "2a", 0.4536, 0.3789, 0.2874], ["Mn", "2a", 0.7387, 0.1354, 0.5914], ["Mn", "2a", 0.7394, 0.361, 0.0904], ["O", "2a", 0.1817, 0.3725, 0.3837], ["O", "2a", 0.1799, 0.1062, 0.8979], ["O", "2a", 0.2647, 0.0982, 0.5999], ["O", "2a", 0.2746, 0.3623, 0.0959], ["O", "2a", 0.3287, 0.1295, 0.2973], ["O", "2a", 0.3291, 0.3731, 0.7928], ["O", "2a", 0.5231, 0.347, 0.0666], ["O", "2a", 0.5194, 0.1274, 0.5711], ["O", "2a", 0.5635, 0.3692, 0.7649], ["O", "2a", 0.5727, 0.1239, 0.2707], ["O", "2a", 0.6631, 0.1135, 0.9714], ["O", "2a", 0.6574, 0.3847, 0.4732], ["O", "2a", 0.8505, 0.1131, 0.2182], ["O", "2a", 0.8475, 0.3834, 0.7132], ["O", "2a", 0.9812, 0.3374, 0.1308], ["O", "2a", 0.9898, 0.1218, 0.6418]], "relaxed_in": "r²SCAN+U (U = 1.7 eV on Mn)", "starting_structure": "a calculated one from the Materials Project"}, "ground_state": {"method": "r²SCAN+U", "program": "dft", "energy_above_hull_meV_per_atom": 11}, "notes_on_the_results": {"notes": ["By their coarse meshes of k-points, the list's energies can be several meV off.", "The magnetic order is undecided, since the lowest states are too close to rank with confidence. One of them has a net moment of 20.0 μB per formula unit, and the values are for another. Spins are parallel out to 2.96 Å, and opposed in all of the Mn1–Mn3 pairs at 3.37 Å and in all of the Mn2–Mn3 pairs at 3.37 Å. The spins form (1 0 −2) layers 2.1 to 2.4 Å apart, three up and three down.", "This is the lowest state found from 53 collinear starts. The list's distances and energies, per Mn, are from rougher runs with fewer k-points, on the structure relaxed from parallel spins. With the two compared states relaxed and with the full k-points, this state lies 1.0 meV per Mn below parallel spins. The list leaves out further states, from +5.7 up.", "The electrons with a U may settle in several states, and this is the lowest that a search found in this cell."]}}